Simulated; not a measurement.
{"formula": "Li2CeCmMo4O16", "space_group": "P-4", "property": "magnetic ground state among collinear orders", "method": {"name": "r²SCAN+U (U = 1 eV on Ce and 2.7 eV on Mo)", "program": "dft", "known_error": "On oxides and halides of Ce and uranium we have tested it on only two measured magnets, which are too few to give its error."}, "notes": ["The moments are spins alone, and a site's is that within a sphere whose radius is about 0.4 of its atom's shortest bond.", "The values with spin–orbit coupling rest on a further run, with no atom moved and the spins started along c. All the others leave it out. A small change in Ce's spin doesn't show that the coupling matters little.", "Nearly all the compounds of Cm from which the hull is built are copies of like elements' compounds, so a missing competing phase is likelier than usual.", "In our tests on UO₂, CeO₂ and CeF₃, the gap in r²SCAN+U was about 1 to 3 eV too narrow (against the measured gaps in Chen and Kaltsoyannis, J. Phys. Chem. C 126, 11426, 2022; Lukens et al., Chemical Science, 2023; and Itoh et al., Journal of Luminescence, 2009)."], "caution": "Some of these results are doubtful; see the notes after them.", "values": {"magnetic_order": "ferromagnetic", "kind_of_order_is_decided_in_this_method": false, "net_moment_μB_per_formula_unit": 8.0, "magnetisation_T": 0.3, "site_moments_μB": {"Ce": 0.94, "Cm": 6.47}, "with_spin_orbit": {"sizes_of_spin_moments_μB": {"Ce": 0.93, "Cm": 6.29}, "net_spin_moment_μB_per_formula_unit": 7.82}, "without_it_on_the_same_k_points": {"sizes_of_spin_moments_μB": {"Ce": 0.94, "Cm": 6.47}, "net_spin_moment_μB_per_formula_unit": 8.0}, "list_of_orders": [{"order": "spins opposed in all of the Cm–Cm pairs at 5.25 Å and half of the Ce–Cm pairs at 6.78 Å", "energy_meV_per_magnetic_atom": -0.5}, {"order": "spins opposed in half of the Cm–Cm pairs at 5.25 Å and half of the Ce–Cm pairs at 6.78 Å", "energy_meV_per_magnetic_atom": -0.3}, {"order": "Ce opposed to Cm (spins opposed in none of the Cm–Cm pairs at 5.25 Å and all of the Ce–Cm pairs at 6.78 Å)", "energy_meV_per_magnetic_atom": 0.0}, {"order": "parallel spins", "energy_meV_per_magnetic_atom": 0}]}, "structure": {"cell": {"a": 5.248, "c": 11.339}, "sites": [["Li", "2g", 0, 0.5, 0.2699], ["Ce", "1a", 0, 0, 0], ["Cm", "1d", 0.5, 0.5, 0.5], ["Mo", "1b", 0, 0, 0.5], ["Mo", "1c", 0.5, 0.5, 0], ["Mo", "2g", 0, 0.5, 0.7469], ["O", "4h", 0.1496, 0.245, 0.4161], ["O", "4h", 0.1503, 0.7364, 0.8333], ["O", "4h", 0.2394, 0.3478, 0.6599], ["O", "4h", 0.2581, 0.6508, 0.0845]], "relaxed_in": "r²SCAN+U (U = 1 eV on Ce and 2.7 eV on Mo)", "starting_structure": "a guess, made by putting other elements into another crystal's structure, with its cell estimated from like compounds, by learned potentials and a fit to DFT's volumes"}, "ground_state": {"method": "r²SCAN+U", "program": "dft", "energy_above_hull_meV_per_atom": 10}, "notes_on_the_results": {"notes": ["By their coarse meshes of k-points, the list's energies can be several meV off.", "The lowest orders that were compared lie within 1 meV per magnetic atom of each other, so in this method the crystal would order only below about 10 K, if at all, unless other pairs of spins couple more strongly.", "The magnetic order is undecided, since the lowest states are too close to rank with confidence. One of them has opposed spins and no net moment, and the values are for another.", "No state is clearly lower than this one, of those found from seven collinear starts. The list's distances and energies, per Ce or Cm atom, are from rougher runs with fewer k-points, on the structure relaxed from parallel spins. With the full k-points, and relaxed only where that promised a gain, the best other state lies 0.5 meV per Ce or Cm atom lower. That is so slight that parallel spins are shown by convention. The gap depends on the order: in r²SCAN+U and on the same k-points, another state, with opposed spins and no net moment, has a gap that is 0.09 eV wider. The list leaves out further states, from 0.0 up.", "The electrons with a U may settle in several states, and this is the lowest that a search found in this cell. The moment on Ce is the spin alone, without the orbital moment, which opposes the spin and is usually larger. A run that starts from free atoms' orbitals, with high parallel spins, ends instead in another insulating state. Before DFT's relaxation, which may have begun from a structure that a learned potential had relaxed, that lies 6 meV per atom above the lowest state that a search of the orbitals finds."]}}